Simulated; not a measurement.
{"formula": "HgPbP14", "space_group": "Pnma", "property": "self-trapping of a carrier as a small polaron", "of": {"carrier": "hole"}, "method": {"name": "r²SCAN supercell at one k-point, searched from several distortions in PBEsol, with the carrier's self-interaction avoided by taking its energy from an orbital of the distorted, neutral cell and its forces from a run with a twentieth of it", "program": "VASP 6.6.1, with our DFT code for the permittivities", "known_error": "In 34 cases in oxides and halides, of which only three were free holes, it agreed with measurement on whether a carrier traps itself."}, "notes": ["A starting distortion around a single atom was calculated for P and Pb, and for no other element.", "Only a few of the crystal's bonds and sites were distorted, so a trap elsewhere isn't ruled out.", "The values leave out spin–orbit coupling."], "caution": "The crystal's structure or ground state is in some doubt; see the notes after the results.", "values": {"trapping_energy_eV": 0.0}, "structure": {"cell": {"a": 13.229, "b": 9.874, "c": 11.041}, "sites": [["Hg", "4c", 0.1851, 0.25, -0.0004], ["Pb", "4c", 0.3256, 0.25, 0.5917], ["P", "4c", 0.0279, 0.25, 0.8395], ["P", "4c", 0.0887, 0.25, 0.3936], ["P", "4c", 0.3276, 0.25, 0.8464], ["P", "4c", 0.4502, 0.25, 0.2233], ["P", "8d", 0.0249, 0.5766, 0.8472], ["P", "8d", 0.0799, 0.5784, 0.4107], ["P", "8d", 0.0598, 0.0831, 0.7128], ["P", "8d", 0.1387, 0.0484, 0.1357], ["P", "8d", 0.1788, 0.0771, 0.326]], "relaxed_in": "r²SCAN", "starting_structure": "a measured one from the Crystallography Open Database"}, "ground_state": {"method": "r²SCAN", "program": "our DFT code", "energy_above_hull_meV_per_atom": 0, "magnetic_order": "none"}, "notes_on_the_results": {"notes": ["The supercell has 64 atoms, and its images lie 9.9 Å apart. In that cell, at one mean-value k-point, away from Γ, VASP relaxed seven starting distortions with PBEsol, in which none bound the hole, and then the likeliest of them with r²SCAN. In r²SCAN, at that k-point, the undistorted cell's highest filled orbital is 82% on P, 11% on Pb and 7% on Hg, counting only what lies within spheres about the atoms.", "No self-trapped hole was found. From the likeliest starting structure it spread too far to count as localised in both functionals, even when the forces that it exerts on the atoms were artificially increased. So the trapping energy is given as 0. A large polaron, wider than the cell, isn't ruled out.", "The remaining notes are on the crystal's structure and ground state.", "The crystal's relaxation moved far from the starting structure.", "Its volume ends 6% larger than in the measured structure from which it began, which is beyond the usual error.", "Spin–orbit coupling narrows the gap in r²SCAN little, if at all. In our tests on such compounds of Pb, Bi or Po, that gap was typically 20 to 30% narrower than HSE06's, which may itself be too wide."]}, "run_times": {"this_property": ["Our DFT code, r²SCAN single point (64 atoms, 8 k-points): 16 s on 16 vCPUs (AMD EPYC).", "Our DFT code, r²SCAN DFPT Γ-point phonons, permittivity and Born charges with their ground state (64 atoms, 18 k-points, further k-points of its own for the field's response): 14 min on 16 vCPUs (AMD EPYC)."]}}